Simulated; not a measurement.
{"formula": "FeCu5Ga2", "space_group": "P4/mmm", "property": "magnetic ground state among collinear orders", "method": {"name": "r²SCAN", "program": "dft", "known_error": "On metals of V to Ni other than oxides and halides in our tests, it told rightly whether a magnet has a net moment or is an antiferromagnet in 82 of 96, made strong magnets' net moments 14% too large on average, and gave moments to 13 of 22 that have no magnetic order. Its competing phases and elements may have used any of our builds. Put on one zero, their energies agreed within 0.13 meV per atom in nine of ten, but about one magnetic run in fifty ended in another state."}, "notes": ["The moments are spins alone, and a site's is that within a sphere whose radius is about 0.4 of its atom's shortest bond.", "A label such as Ga2 counts that element's sites, in the structure's order.", "Moments that are too large can reverse the polarisation's sign, as they do in iron.", "r²SCAN puts the magnetic metals Cr, Fe and Co too low in energy beside many of their compounds, so one that has been made can seem unstable, most of all where that element is among its competing phases.", "In our tests r²SCAN made most magnetic metals' net moments too large, a few by over half. A weak moment can be several times too large, and even a large one may not be real."], "caution": "Some of these results are doubtful; see the notes after them.", "values": {"magnetic_order": "ferromagnetic", "kind_of_order_is_decided_in_this_method": true, "net_moment_μB_per_formula_unit": 2.59, "magnetisation_T": 0.31, "site_moments_μB": {"Fe": 2.74, "Ga2": -0.06}, "spin_polarisation_at_fermi_level_percent": -22, "list_of_orders": [{"order": "spins opposed in all of the Fe–Fe pairs at 3.70 Å and all at 7.14 Å", "energy_meV_per_magnetic_atom": -0.8}, {"order": "parallel spins", "energy_meV_per_magnetic_atom": 0}, {"order": "spins opposed in all of the Fe–Fe pairs at 3.70 Å and none at 7.14 Å", "energy_meV_per_magnetic_atom": 13.7}, {"order": "spins opposed in 3/4 of the Fe–Fe pairs at 3.70 Å and none at 7.14 Å", "energy_meV_per_magnetic_atom": 46}]}, "structure": {"cell": {"a": 3.721, "c": 7.065}, "sites": [["Fe", "1a", 0, 0, 0], ["Cu", "1d", 0.5, 0.5, 0.5], ["Cu", "4i", 0, 0.5, 0.2523], ["Ga", "1b", 0, 0, 0.5], ["Ga", "1c", 0.5, 0.5, 0]], "relaxed_in": "r²SCAN", "starting_structure": "a calculated one from the Open Quantum Materials Database"}, "ground_state": {"method": "r²SCAN", "program": "dft", "energy_above_hull_meV_per_atom": 66}, "notes_on_the_results": {"notes": ["By their coarse meshes of k-points, the list's energies can be several meV off.", "The polarisation is averaged over about 0.1 eV, and is negative since it favours the minority spin.", "The crystal's relaxation moved far from the starting structure.", "This is the lowest state found from 12 collinear starts. The list's distances and energies, per Fe, are from rougher runs with fewer k-points, on the structure relaxed from parallel spins. With the full k-points, and relaxed only where that promised a gain, the best other state lies 20 meV per Fe higher. The list leaves out further states, from +54 up."]}}